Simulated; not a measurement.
{"formula": "SrAu3Zn2", "space_group": "P6/mmm", "property": "electric field gradients and quadrupole couplings", "method": {"name": "r²SCAN", "program": "dft", "known_error": "These runs use's own PAW data, which differ from the ground state's."}, "notes": ["The gradients are for atoms at rest. Vzz is the tensor's principal value of largest size. A coupling is the size of eQVzz/h, for the isotope's tabulated quadrupole moment Q (Stone, IAEA, INDC(NDS)-0833, 2021).", "Spin–orbit coupling is left out, which can move the gradients at and beside Au. In our tests it moved some heavy elements' by next to nothing, and Bi's in Bi₂Se₃ by over half."], "caution": "Some of these results are doubtful; see the notes after them.", "structure": {"cell": {"a": 5.868, "c": 4.055}, "sites": [["Sr", "1a", 0, 0, 0], ["Au", "3g", 0.5, 0, 0.5], ["Zn", "2c", "1/3", "2/3", 0]], "relaxed_in": "r²SCAN", "starting_structure": "a calculated one from the Alexandria database"}, "values": {"sites": {"Sr": {"Vzz_1e21_V_per_m2": 3.73, "asymmetry": 0.0, "isotope": "87Sr", "quadrupole_coupling_size_MHz": 27.5, "highest_NQR_line_MHz": 4.58}, "Au": {"Vzz_1e21_V_per_m2": 13.6, "asymmetry": 0.69, "Vzz_axis": "at right angles to c", "isotope": "197Au", "quadrupole_coupling_size_MHz": 179, "highest_NQR_line_MHz": 96.6}, "Zn": {"Vzz_1e21_V_per_m2": -3.72, "asymmetry": 0.0, "isotope": "67Zn", "quadrupole_coupling_size_MHz": 11.0, "highest_NQR_line_MHz": 3.29}}}, "ground_state": {"method": "r²SCAN", "program": "dft", "energy_above_hull_meV_per_atom": 54, "magnetic_order": "none"}, "notes_on_the_results": {"notes": ["By Löwdin's projections in the DFT code, Au's d orbitals hold 9.75 electrons, and dxy + dx²−y² − (dxz + dyz)/2 − dz² is −0.02, with z along the axis of Vzz. These counts move charge from anions to cations, so they compare only between sites with like neighbours, and to about 0.03 electron. A positive imbalance makes Vzz more positive, but uneven p orbitals, which aren't counted, often outweigh it.", "The gradient at Au is less sure than the known error says. Those of linear gold(I) were 11 to 38% too small, and those of square-planar gold(III) up to 1.9 mm/s off, most of all where the measured one is near zero.", "At Sr and Zn, a coarser mesh of k-points may change the gradient by up to a quarter, or by 0.04 × 10²¹ V/m² where it is small.", "The remaining notes are on the crystal's structure and ground state.", "Another structure of this formula, one from Alexandria in space group Cmcm, lies 46 meV per atom below the crystal.", "Spin–orbit coupling takes the ground state's density of states at the Fermi level from 0.33 to 0.40 per eV per atom."]}, "run_times": {"this_property": ["r²SCAN single point with electric field gradients (6 atoms, 3,920 k-points): 82 s on 4 vCPUs (Intel Xeon).", "r²SCAN single point with electric field gradients on a coarser k-mesh as a check (6 atoms, 1,936 k-points): 15 s on 4 vCPUs (Intel Xeon).", "r²SCAN single point (6 atoms, 972 k-points): 19 s on 4 vCPUs (Intel Xeon).", "Together these used 7.7 vCPU-minutes."]}}